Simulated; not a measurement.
{"material": "amorphous Sn₃₉Al₃₁Ga₃₀ oxide", "nominal_atomic_percent": {"Al": 11.5, "Ga": 11.13, "O": 62.89, "Sn": 14.47}, "how_its_cells_were_made": "The learned potential PET-MAD-S 1.6 cooled 6 melts of about 98 atoms (starting temperature 3300 to 3800 K) at 72 to 83 K/ps, with its pressure corrected to DFT's, to 45% of their starting temperature, and then to 300 K in a few ps. VASP, in r²SCAN+rVV10 without spin, then relaxed each glass's atoms and volume at 0 K. Springs kept the hot anions from pairing. So fast a quench leaves more disorder than a real glass has, and the composition may really crystallise or unmix.", "cell": "Number 2 of 6. One cell's values scatter about the glass's.", "atoms_in_the_cell": {"Al": 11, "Ga": 11, "O": 61, "Sn": 14}, "structure": {"method": "A learned potential's quench, last relaxed in r²SCAN+rVV10 by our DFT code.", "cubic_cell_side_angstrom": 10.475, "positions_angstrom": {"Al": [[6.29, 2.96, 2.58], [0.5, 6.72, 1.2], [2.64, 4.53, 0.24], [6.06, 9.01, 0.15], [0.75, 10.06, 9.37], [4.86, 5.86, 1.63], [1.66, 2.48, 8.07], [6.91, 3.46, 6.81], [4.14, 10.37, 2.89], [5.3, 6.1, 6.12], [1.51, 9.35, 1.74]], "Ga": [[9.51, 2.06, 7.94], [2.73, 4.6, 5.97], [10.15, 3.97, 6.12], [8.08, 6.4, 1.32], [5.12, 1.06, 0.49], [3.75, 3.17, 3.18], [7.55, 4.94, 4.19], [3.09, 7.53, 3.82], [8.99, 9.35, 1.38], [7.93, 1.25, 0.25], [3.94, 10.41, 8.15]], "O": [[6.44, 2.25, 1.02], [7.03, 7.94, 9.53], [6.34, 7.34, 5.42], [10.45, 7.73, 5.41], [1.79, 2.95, 9.95], [2.82, 9.19, 2.82], [8.56, 2.93, 6.59], [9.06, 0.93, 4.62], [2.46, 3.82, 1.92], [9.42, 9.99, 10.08], [8.91, 5.64, 5.25], [8.3, 8.5, 4.26], [2.37, 9.48, 8.56], [0.24, 8.57, 8.39], [5.11, 4.31, 2.53], [0.02, 3.77, 8.2], [0.95, 10.1, 5.76], [3.42, 6.18, 0.59], [9.41, 7.57, 0.49], [0.73, 2.46, 6.4], [7.18, 6.24, 2.99], [4.26, 4.02, 10.19], [8.39, 6.51, 7.88], [5.25, 6.13, 7.85], [4.7, 7.19, 2.87], [7.86, 3.44, 3.17], [6.56, 3.92, 8.47], [5.61, 9.87, 3.92], [5.2, 10.01, 6.93], [4.29, 1.35, 9.36], [3.9, 5.72, 5.18], [8.72, 2.4, 9.57], [1.52, 8.07, 0.51], [10.44, 9.16, 2.6], [3.52, 0.54, 4.49], [7.26, 8.56, 1.63], [2.83, 3.16, 4.76], [10.27, 3.8, 4.2], [2.87, 1.3, 7.18], [3.66, 1.51, 1.97], [2.33, 6.79, 8.0], [6.22, 6.17, 0.58], [9.75, 5.98, 2.32], [8.67, 0.73, 1.87], [0.48, 1.09, 8.49], [4.59, 8.77, 9.6], [2.92, 3.84, 7.65], [6.68, 0.11, 10.05], [6.46, 4.71, 5.66], [1.03, 1.37, 3.25], [8.45, 9.18, 7.02], [0.96, 5.36, 0.14], [5.0, 9.93, 1.38], [8.38, 5.14, 10.38], [1.44, 0.18, 0.55], [2.97, 8.19, 5.49], [5.47, 2.16, 3.9], [10.28, 2.88, 1.35], [1.64, 6.66, 2.97], [5.57, 2.33, 6.78], [1.03, 5.32, 5.89]], "Sn": [[6.44, 8.12, 3.49], [6.77, 5.9, 9.11], [5.25, 0.78, 5.44], [9.55, 2.19, 3.16], [1.7, 2.02, 1.34], [9.91, 9.64, 4.56], [8.29, 7.46, 6.06], [1.54, 8.25, 6.82], [1.92, 1.35, 5.28], [8.81, 8.41, 8.87], [10.0, 4.0, 10.14], [0.19, 5.88, 4.1], [4.63, 3.16, 8.5], [3.03, 7.61, 9.63]]}}, "density": {"method": "The volume that VASP's r²SCAN+rVV10 gave after the learned potential's quench.", "known_error": "It was 4% from the measured density (root mean square) in 45 oxide glasses and dense films.", "g_per_cm3": 5.35}, "thermal_conductivity": {"method": "Calculated by the harmonic theory of Allen and Feldman, in r²SCAN+rVV10 without spin, by our plane-wave PAW DFT code. That relaxed the cell's atoms again at its volume, to 0.003 eV/Å, and found its force constants by perturbation theory, at 500 eV and Γ. They were interpolated to 4×4×4 wavevectors, with the long-ranged forces of the Born charges. A mode's diffusivity sums its couplings to the others by the heat flux, and we gave that sum's delta function a Gaussian's standard deviation of 1.3 meV, which is four spacings of the lower half of the modes. The modes have Bose–Einstein statistics, and the structure is frozen at every temperature. Anharmonicity, the long free paths of sound waves, any electrons' heat and a film's interfaces are left out.", "known_error": "It usually reads low, and it failed its check on films. For about 55 bulk oxide glasses at room temperature, it gave a median 0.8 of the measured value, and 0.65 to 1.1 for eight in ten. About a quarter of those were measured as diffusivities, which we multiplied by our own heat capacities. For 19 oxide and nitride films the median was 0.8 too, but that range was 0.5 to 1.6, and it predicted the changes between one laboratory's films no better than assuming none. In–Zn and In–Ga–Zn oxides read 0.45 to 0.75, and no oxide of Hf or Zr could be checked. Other temperatures are nearly unchecked, and the cold values can be much lower still, as Si₃N₄'s was at 100 K.", "at_300_k_w_per_m_k": 0.836, "along_x_y_and_z_at_300_k_w_per_m_k": [0.856, 0.783, 0.87], "by_temperature_w_per_m_k": {"100 K": 0.406, "150 K": 0.571, "200 K": 0.69, "250 K": 0.775, "300 K": 0.836, "400 K": 0.913, "500 K": 0.957, "600 K": 0.983}}, "dielectric_response": {"method": "Perturbation theory in r²SCAN+rVV10 by our DFT code, on a shifted 2×2×2 mesh, with the ions' part from the harmonic modes at Γ. One soft mode can dominate that part in a cell.", "known_error": "These weren't themselves checked against measurements. In 356 oxide cells both constants were a median 2% above those of a method in VASP, whose static constant erred by about 25% against measured oxides. That one was 1.6 to 1.8 times too high for five of nine films with much La or Zr, and only 0.4 to 0.6 of the four highest measured constants, those of Nb₂O₅, SrTa₂O₆, LaLuO₃ and a bismuth borate.", "electronic_dielectric_constant": 3.65, "static_dielectric_constant": 11.9, "mean_born_charges_e": {"Al": 2.91, "Ga": 3.01, "O": -1.98, "Sn": 3.97}}, "run_times": ["r²SCAN+rVV10 relaxation, perturbation theory with a field and Allen–Feldman sums in our DFT code (97 atoms): 468 s on 16 vCPUs (AMD EPYC)."]}